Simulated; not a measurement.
{"formula": "LaCu3Rh4O12", "space_group": "Im-3", "property": "relaxed structure and formation energy", "method": {"name": "r²SCAN+U (U = 3 eV on Cu)", "program": "dft", "known_error": "On oxides, oxysalts and halides of mono- and divalent Cu in our tests, each left out of the fit of its elements' energies, it missed measured formation enthalpies by 0.02 eV per atom on average. Its competing phases and elements may have used any of our builds. Put on one zero, their energies agreed within 0.13 meV per atom in nine of ten, but about one magnetic run in fifty ended in another state."}, "notes": ["A learned potential took the relaxation's first steps, and DFT finished it. No distortion of lower symmetry was looked for, except any that an order of spins or orbitals brings, so the crystal may be unstable against one.", "The hull is built from a list of measured and predicted phases of these elements, in the same method. Most of those were relaxed by a learned potential and then loosely by DFT, which in a few left the potential's cell as it was.", "The energies of the metals with a U, and of O₂, F₂ and Cl₂, each have a shift that is fitted to measured formation enthalpies.", "The states at the Fermi level are averaged over about 0.1 eV.", "The formation energy is relative to double hcp La, Cu's fitted energy, fcc Rh and O₂'s fitted energy.", "Our list of phases has no other structure of this formula, so none was compared.", "The calculation leaves out spin–orbit coupling, which is strong on Rh, and can change or remove the moments, and with them the order and any gap.", "r²SCAN+U can choose the wrong magnetic order, or give one to a crystal that really has none."], "caution": "Some of these results are doubtful; see the notes after them.", "values": {"formation_energy_eV_per_atom": -1.33, "energy_above_hull_meV_per_atom": 8, "band_gap_eV": 0.0, "states_at_fermi_level_per_eV_per_atom": 0.15, "unenhanced_sommerfeld_coefficient_mJ_per_K2_per_mol_of_atoms": 0.36, "density_g_per_cm3": 7.39, "volume_Å3_per_atom": 10.49, "magnetic_order": "ferromagnetic", "kind_of_order_is_decided_in_this_method": false, "net_moment_μB_per_formula_unit": 6.0, "dimensions_of_bonding": 3, "is_polar": false, "nearest_neighbours_Å": {"Cu–O": 1.95, "Rh–O": 2.0, "La–O": 2.64}, "neighbours": {"La": "12 O at 2.64 Å [LaO₁₂ icosahedron]", "Cu": "4 O at 1.95 Å [CuO₄ square, angles 84 to 96°]", "Rh": "6 O at 2.00 Å [RhO₆ octahedron]", "O": "1 Cu at 1.95 Å, 2 Rh at 2.00 Å and 1 La at 2.64 Å"}, "shortest_distances_of_other_pairs_Å": {"La–Rh": 3.24, "Cu–Rh": 3.24, "La–Cu": 3.74, "Cu–Cu": 3.74, "Rh–Rh": 3.74}, "lowest_mixture_of_other_formulas": [{"formula": "RhO2", "space_group": "P4_2/mnm", "share_of_atoms": 0.45, "formation_energy_eV_per_atom": -1.055, "structure_is_from": "the Materials Project"}, {"formula": "CuO", "space_group": "C2/c", "share_of_atoms": 0.3, "formation_energy_eV_per_atom": -0.813, "structure_is_from": "the Materials Project"}, {"formula": "LaRhO3", "space_group": "Pnma", "share_of_atoms": 0.25, "formation_energy_eV_per_atom": -2.478, "structure_is_from": "the Materials Project"}], "energy_above_that_mixture_meV_per_atom": 8}, "structure": {"cell": {"a": 7.486}, "sites": [["La", "2a", 0, 0, 0], ["Cu", "6b", 0, 0.5, 0.5], ["Rh", "8c", 0.25, 0.25, 0.25], ["O", "24g", 0, 0.174, 0.3062]], "relaxed_in": "r²SCAN+U (U = 3 eV on Cu)", "before_relaxation": {"source": "a calculated one from the Alexandria database", "space_group": "Im-3", "cell": {"a": 7.553}, "sites": [["La", "2a", 0, 0, 0], ["Cu", "6b", 0, 0.5, 0.5], ["Rh", "8c", 0.25, 0.25, 0.25], ["O", "24g", 0, 0.1658, 0.3076]]}}, "notes_on_the_results": {"notes": ["Through its 12 O, La shares faces with 8 Rh, and edges with 6 Cu. Through its 4 O, Cu shares edges with 2 La, and corners with 8 Rh. Through its 6 O, Rh shares faces with 2 La, and corners with 6 Cu and 6 Rh (Rh–O–Rh 139°).", "The relaxed crystal is itself among the listed phases, one from Alexandria.", "The magnetic order is undecided, since the lowest states are too close to rank with confidence.", "The Rh ions lie on a symmetry axis and, by a rough count from the net moment, may have their d level partly filled, and no run started from a Jahn–Teller distortion that alternates from ion to ion. So r²SCAN+U could have missed a gap that needs such a distortion, or an order of the orbitals or charges.", "Occupations of the d shells' natural orbitals, out of 1 for each spin, with U = 3 eV on Cu: Cu, majority 1.00 × 2, 0.99 × 2, 0.98 and minority 0.99 × 3, 0.98, 0.40.", "The electrons with a U may settle in several states, and this is the lowest that a search found in this cell.", "Its Fermi level lies about 0.6 eV below a gap of about 0.3 eV, with 3 holes between them for every 20 atoms.", "The crystal comes out as a metal with its U, which suits insulators: a U favours moments, and an order of charges or orbitals that would open a gap can be missed."]}, "run_times": {"relaxation_and_ground_state": ["The learned potential PET-MAD, first guess at the structure, which DFT may not use (20 atoms): 10 s on 4 vCPUs (AMD EPYC).", "r²SCAN+U single point, 8 runs (20 atoms): from 9 s (3×3×3 k-mesh, spin-polarised, light settings) to 22 s (108 k-points, spin-polarised, light settings) on 4 vCPUs (AMD EPYC), summing to 2.1 min.", "r²SCAN+U single point, 8 runs (spin-polarised): from 11 s (20 atoms, 5×5×5 k-mesh, light settings) to 29 s (20 atoms, 500 k-points) on 16 vCPUs (AMD EPYC), summing to 2.6 min.", "r²SCAN+U search for the lowest filling of the orbitals, 2 runs (20 atoms, 3×3×3 k-mesh, spin-polarised, light settings): 13 to 79 s each on 4 vCPUs (AMD EPYC).", "r²SCAN+U relaxation, 3 runs (20 atoms, 6×6×6 k-mesh, spin-polarised): from 18 s to 33 s (both of those: 5 steps) on 16 vCPUs (AMD EPYC), summing to 72 s.", "r²SCAN+U single point, 6 runs (20 atoms, 5×5×5 k-mesh, spin-polarised, light settings): 17 s to 2.9 min each on 16 vCPUs (AMD EPYC), summing to 8.6 min.", "r²SCAN+U single point with band energies, 3 runs (20 atoms, 8×8×8 k-mesh, spin-polarised): from 16 s (bands at 19 k-points) to 20 s (bands at 64 k-points) on 16 vCPUs (AMD EPYC), summing to 54 s.", "Together these used 3.8 vCPU-hours."]}}